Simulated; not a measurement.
{"material": "perovskite BaZrO₃, as a (110) film at −2% biaxial strain", "wanted": "its permittivity, soft modes and gap, as a capacitor's dielectric", "series": ["perovskite BaMO₃, as a (110) film at −2% biaxial strain: M changes", "perovskite BaZrO₃, as a (hkl) film at −2% biaxial strain: the film's plane changes", "perovskite AZrO₃, as a (110) film at −2% biaxial strain: A changes", "perovskite BaZrO₃, as a (110) film under biaxial strain: the strain changes"], "method": "Plane-wave PAW DFT in VASP 6.6.1 (a patched build, r10 and r13), at 0 K and without spin, in a neutral periodic cell, Ba₄Zr₄O₁₂. It has a cutoff of 600 eV, mostly the GW potentials, a correction for Pulay stress, and 16 k-points, moved a quarter of a step off Γ. The learned potential PET-MAD searched for distortions from 34 shaken starts, in 2 orientations, and PBEsol relaxed its lowest minimum. Each functional relaxed the atoms and the lattice itself, and went on downhill wherever a vibration at Γ was unstable, alone or with a strain, whose stiffness was taken from the learned potential. So only distortions with this cell's period were tried. The film is a bulk cell with no surfaces, which can stretch and shear out of its plane. Its strain is counted from the stress-free cell's lattice in the same functional, made cubic at its own volume, and is positive in tension. Force constants are by central differences: along all 57 directions in PBEsol, and along the soft and polar ones (13 in r²SCAN+rVV10 and 12 in the LDA) in the others, with PBEsol's between the rest. Optical permittivities and Born charges are by perturbation theory, which VASP doesn't have for meta-GGAs. So each permittivity that is labelled r²SCAN+rVV10 has that functional's structure and forces, but PBEsol's optical part and Born charges on that structure. For fields of 1 MV/cm, the atoms are relaxed at fixed strain under the field's forces on their zero-field Born charges, with the symmetry that the field leaves. Gaps are on a finer mesh through Γ. A hybrid's is for the r²SCAN+rVV10 structure, as PBEsol's gap there plus the hybrid's change from it on a coarse mesh. The dielectric-dependent hybrid is PBE0 with its share of exact exchange set to 1 over PBEsol's mean optical permittivity there. In the LDA the force constants and the relaxations in a field have a real-space grid twice as fine as the structure's, since the force on Zr is sensitive to it.", "definitions": "Permittivities are relative and at fixed strain, for one domain with classical ions at 0 K, and have no part from moving walls, hopping defects or carriers. a, b and c are the conventional axes of the ideal perovskite structure, as this cell deforms them. Where it shears them, values along a, b and c are along the three perpendicular directions that lie nearest to them. A mean is a third of the trace. A numerical range is for every force constant being 0.1 eV/Å² stiffer or softer, and a permittivity is given as over a value where a direction that carries a dipole is too flat to resolve. The permittivity between two fields is the change in electric displacement over the change in field, each applied to the relaxed cell. An axis's soft mode is the lowest transverse vibration that gives at least a tenth of the ions' permittivity along it, or else the one that gives most. Where several give about a tenth, a slight change in the forces can change which that is. Even with no strain, a film's plane can split equal vibrations, and so their share. A negative frequency is an imaginary one. A polar distortion is one that allows a polarisation which the ions on their ideal sites wouldn't, and may be only a dopant's off-centring. Shifts are from the nearest ideal sites, less the anions' mean shift. Their polarisation has no part from the electrons, and includes that of the atoms that move around a dopant or vacancy, which isn't ferroelectricity. Space groups hold within 0.012 Å, and coordinations are Hoppe's effective ones. A cell's framework is the bonds of the cations on Zr's sites, up to 1.3 times each one's mean length. The cell counts as its phase while it keeps most of the ideal framework's bonds, gains few others, and keeps roughly its shape, so it may be tilted, distorted, or rebuilt around a dopant.", "known_errors": ["Against measurements, where the first method is judged by marks that were set beforehand. In these checks alone, a cell with any polar distortion counts as having a 1/ε of 0, since none of the measured crystals is ferroelectric.", "1/ε of zirconates, hafnates, scandates and like perovskites at room temperature, in r²SCAN+rVV10, PBEsol and the LDA: 22 values are off by a mean 10%, 13% and 11%, or with signs −2.5%, −8% and −2.3% (mark 20%). That passes.", "1/ε between undoped oxides or their axes, in r²SCAN+rVV10, PBEsol and the LDA: 20 changes are off by 23%, 24% and 26% of their mean size (mark 50%); the sign is right in 20, 20 and 20 of 20 (mark 80%). That passes. Scored again afterwards, with each polar cell's own permittivity: 20 changes are off by 24%, 26% and 26% of their mean size; the sign is right in 20, 19 and 20 of 20.", "Anatase's soft mode under strain, with no measurement on strained rutile, in r²SCAN+rVV10, PBEsol and the LDA: 3 changes are off by 113%, 121% and 62% of their mean size (mark 50%); the sign is right in 3, 3 and 3 of 3 (mark 100%). That misses.", "The permittivity in a field has no check against measurements for such oxides.", "Undoped oxides' soft modes at room temperature, in r²SCAN+rVV10, PBEsol and the LDA: 11 values are off by a mean 17%, 27% and 15%, or with signs −14%, −27% and −9% (mark 15%). That misses.", "Lattice constants from rutile to RuO₂, IrO₂ and SnO₂, in r²SCAN+rVV10, PBEsol and the LDA: 6 changes are off by 10%, 17% and 16% of their mean size (mark 20%); the sign is right in 6, 6 and 6 of 6 (mark 100%). That passes.", "Undoped oxides' lattice constants at room temperature, in r²SCAN+rVV10, PBEsol and the LDA: 12 values are off by a mean 0.2%, 0.3% and 1.2%, or with signs −0.2%, −0.3% and −1.2% (mark 0.5%). That passes.", "Undoped oxides' optical permittivity, which for the first method is PBEsol's on its structure, in r²SCAN+rVV10, PBEsol and the LDA: 7 values are off by a mean 15%, 16% and 15%, or with signs 15%, 16% and 15% (mark 10%). That misses.", "Undoped oxides' gaps, mostly optical ones, in HSE06, the dielectric-dependent hybrid, r²SCAN+rVV10, PBEsol and the LDA: 18 values are off by a mean 8%, 6%, 29%, 42% and 40%, or with signs −2.6%, 3.0%, −29%, −42% and −40% (mark 10%); 11 changes are off by 38%, 20%, 38%, 48% and 43% of their mean size (mark 50%); the sign is right in 10, 11, 10, 9 and 10 of 11 (mark 80%). That passes.", "A ferroelectric cell's permittivity is that of one frozen domain. So a dopant or strain that makes it more polar can lower it here, and yet raise it at room temperature, by bringing the Curie point nearer. No such permittivity has a check against measurements.", "A finer k-mesh moved a soft mode's force constant by up to 0.1 eV/Å² in rutile, anatase and SrTiO₃, which is about 3% of a permittivity of 100, and 30% of one of 1,000. Equivalent axes can differ by as much. Four cases were repeated whole on finer meshes, which moved their gaps by under 1%.", "In the first 63 repeats in Quantum ESPRESSO, with other potentials, PBEsol's 1/ε differed by a median 3%. Soft crystals differed more: KTaO₃'s permittivity was about 330 here and 2,500 there, and BaO's 109 and 75.", "The learned potential slightly favours polar forms. Of the first 135 cells that were searched again from another seed, two ended lower, by 1 and 4 meV per formula unit. "], "static_permittivity_normal_to_the_film": {"r²SCAN+rVV10": 43.3, "PBEsol": 46.1, "LDA": 40.5}, "static_permittivity_along_a_b_c": {"r²SCAN+rVV10": [42.6, 42.6, 32.6], "PBEsol": [47.8, 47.8, 36.8], "LDA": [44.2, 44.2, 33.9]}, "mean_static_permittivity": {"r²SCAN+rVV10": 39.3, "PBEsol": 44.2, "LDA": 40.8}, "principal_static_permittivities": {"r²SCAN+rVV10": [32.6, 42.0, 43.3], "PBEsol": [36.8, 46.1, 49.6], "LDA": [33.9, 40.5, 47.8]}, "optical_permittivity_along_a_b_c": {"PBEsol on the r²SCAN+rVV10 structure": [4.96, 4.96, 4.95], "PBEsol": [4.98, 4.98, 4.94], "LDA": [4.97, 4.97, 4.93]}, "normal to the film": {"static_permittivity's_numerical_range": {"r²SCAN+rVV10": [42.3, 44.5], "PBEsol": [44.9, 47.4], "LDA": [39.6, 41.4]}, "permittivity_between_fields_of_±1_MV_per_cm": {"r²SCAN+rVV10": 43.2, "PBEsol": 46.0, "LDA": 40.3}, "polarisation_gained_in_each_field_uC_per_cm2": {"r²SCAN+rVV10": [3.73, 3.73], "PBEsol": [3.98, 3.98], "LDA": [3.48, 3.48]}, "energy_stored_in_each_field_J_per_cm3": {"r²SCAN+rVV10": [1.83, 1.83], "PBEsol": [1.98, 1.98], "LDA": [1.75, 1.75]}}, "soft_mode_along_a_b_c_per_cm": {"r²SCAN+rVV10": [130, 130, 133], "PBEsol": [125, 125, 125], "LDA": [130, 130, 132]}, "its_share_of_the_ions'_permittivity": {"r²SCAN+rVV10": [0.17, 0.17, 0.36], "PBEsol": [0.31, 0.31, 0.4], "LDA": [0.34, 0.34, 0.39]}, "the_cell's_lowest_and_highest_optical_vibration_per_cm": {"PBEsol": [56, 808]}, "gap_eV": {"r²SCAN+rVV10": 3.79, "PBEsol": 3.28, "LDA": 3.31, "HSE06": 4.8, "dielectric-dependent hybrid": 5.11}, "dielectric-dependent_hybrid's_share_of_exact_exchange": 0.202, "space_group": {"r²SCAN+rVV10": "Imma", "PBEsol": "Imma", "LDA": "Imma"}, "a_b_c_A": {"r²SCAN+rVV10": [4.183, 4.182, 4.11], "PBEsol": [4.169, 4.169, 4.094], "LDA": [4.139, 4.139, 4.063]}, "angles_deg": {"r²SCAN+rVV10": [90.0, 90.0, 88.0], "PBEsol": [90.0, 90.0, 88.0], "LDA": [90.0, 90.0, 87.9]}, "volume_per_formula_unit_A3": {"r²SCAN+rVV10": 71.85, "PBEsol": 71.12, "LDA": 69.57}, "mean_polar_shift_of_Zr_along_a_b_c_A": {"r²SCAN+rVV10": [0.0, 0.0, 0.0], "PBEsol": [0.0, 0.0, 0.0], "LDA": [0.0, 0.0, 0.0]}, "mean_angle_at_the_anions_that_join_octahedra_deg": {"r²SCAN+rVV10": 170.9, "PBEsol": 168.4, "LDA": 167.5}, "as_a_film": {"normal_along_a_b_c": [0.71, 0.71, 0.0], "mean_stress_in_the_plane_GPa": {"r²SCAN+rVV10": -6.4, "PBEsol": -5.9, "LDA": -6.0}, "energy_over_the_stress-free_cell_meV_per_formula_unit": {"r²SCAN+rVV10": 57.2, "PBEsol": 50.2, "LDA": 49.9}}, "what_explains_them_in_r²SCAN+rVV10": {"by_element": {"Ba": {"mean_bond_A": 2.912, "shortest_bond_A": 2.785, "coordination": 11.4, "largest_shift_A": 0.01, "mean_PBEsol_born_charge_along_a_b_c_e": [2.76, 2.76, 2.71]}, "Zr": {"mean_bond_A": 2.085, "shortest_bond_A": 2.066, "coordination": 6.0, "largest_shift_A": 0.0, "mean_PBEsol_born_charge_along_a_b_c_e": [6.06, 6.06, 6.19]}, "O": {"largest_shift_A": 0.21, "mean_PBEsol_born_charge_along_a_b_c_e": [-2.94, -2.94, -2.97]}}, "framework's_bonds": {"ideal": 24, "lost": 0, "new": 0}, "valence_edge": {"over_the_mean_potential_at_the_oxygen_cores_eV": 121.62, "elements'_shares": {"O": 0.99}}, "conduction_edge": {"over_the_mean_potential_at_the_oxygen_cores_eV": 125.41, "elements'_shares": {"Zr": 0.87, "Ba": 0.07, "O": 0.05}}}, "changes": {"from": "perovskite BaZrO₃, as a (110) film at 0% biaxial strain", "1000 over the static permittivity normal to the film": {"r²SCAN+rVV10": 2.6, "PBEsol": 3.1, "LDA": 3.7, "methods_agree_on_the_sign": "yes"}, "1000 over the mean static permittivity": {"r²SCAN+rVV10": 5.0, "PBEsol": 4.7, "LDA": 4.5, "methods_agree_on_the_sign": "yes"}, "the permittivity between fields of ±1 MV/cm normal to the film": {"r²SCAN+rVV10": -6.9, "PBEsol": -8.9, "LDA": -7.8, "methods_agree_on_the_sign": "yes"}, "the gap, in eV": {"r²SCAN+rVV10": 0.05, "PBEsol": 0.03, "LDA": 0.03, "HSE06": 0.05, "dielectric-dependent hybrid": 0.04, "methods_agree_on_the_sign": "yes"}}, "second_code": {"method": "PBEsol in Quantum ESPRESSO 7.5, with PseudoDojo's norm-conserving potentials at 100 Ry, on VASP's PBEsol structure and k-points. It has its own optical permittivity, Born charges and forces, with the ions free only along VASP's responses to fields. A negative inverse means that this structure is unstable there.", "1000_over_each_principal_static_permittivity": {"VASP": [20.2, 21.7, 27.1], "Quantum ESPRESSO": [20.9, 22.6, 28.5]}, "mean_optical_permittivity": {"VASP": 4.97, "Quantum ESPRESSO": 4.94}, "its_pressure_less_VASP's_GPa": 0.1}, "r²SCAN+rVV10_structure": {"cell_A": [[4.182, 0.071, -4.11], [4.182, 0.071, 4.11], [-0.144, -8.363, 0.0]], "fractional_positions": {"Ba": "0.9993 0.9993 0.5007; 0.0007 0.0007 0.9993; 0.5007 0.5007 0.4993; 0.4993 0.4993 0.0007", "Zr": "0.0000 0.5000 0.7500; 0.0000 0.5000 0.2500; 0.5000 0.0000 0.7500; 0.5000 0.0000 0.2500", "O": "0.0174 0.4826 0.5000; 0.9826 0.5174 0.0000; 0.2324 0.2324 0.7680; 0.4826 0.0174 0.5000; 0.2676 0.2676 0.2320; 0.5174 0.9826 0.0000; 0.2670 0.7330 0.7500; 0.2330 0.7670 0.2500; 0.7330 0.2670 0.7500; 0.7676 0.7676 0.7320; 0.7670 0.2330 0.2500; 0.7324 0.7324 0.2680"}}, "run_times": ["a search with the learned potential PET-MAD, 2 runs (20 atoms): 50 to 70 s each on 16 vCPUs (Intel Xeon).", "PBEsol permittivity and Born charges by perturbation theory in Quantum ESPRESSO (20 atoms): 1,341 s on 16 vCPUs (AMD EPYC).", "PBEsol forces on displaced atoms in Quantum ESPRESSO, 3 runs (20 atoms): 312 to 334 s each on 16 vCPUs (AMD EPYC, Intel Xeon)."]}